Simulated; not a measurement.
{"subject": "A step of wet etching: the Si–O bond of SiF₃–OSiH₃, attacked in water by OH⁻, with 3 further water molecules", "context": "The cluster is a free molecule that stands for one site of SiO₂, with no lattice to hold it. The etchant is met in TMAH, KOH and ammonia baths. Clusters and etchants are crossed systematically, so this needn't be a workable etch, and one step's rate isn't a film's etch rate.", "cluster_smiles": "F[Si:1](F)(F)[O:2][SiH3]", "etchant_smiles": "[OH-:3]", "numbered_atoms": "1 is the centre, 2 leaves it, and 3 or an atom like it attacks. Protons on N, O, S and halogens are free to move, so the names are of the starting forms.", "total_charge": -1, "method": {"search": "A learned potential (OrbMol-v2), with a correction for the solvent that we fitted to DFT, searched at random for the complexes, intermediates and saddles, with protons passing directly or by way of the other molecules. It kept only paths on which the named etchant breaks the named bond, though a water may bind the centre too, and which leave the cluster's other bonds whole. So an attack by another of the molecules, on another bond or on a capping group may be faster. Most of that search ran on a quicker network that we taught to copy the potential, which then refined the lowest. All structures are closed shells, so no path by way of radicals, or of the solid's own electrons and holes, was searched.", "structures_and_vibrations": "B3LYP-D4 in PySCF, in a C-PCM continuum of water with SMD's radii (but at least 2 Å for metals), then converged the lowest candidates, followed each saddle downhill to both its ends by relaxations in short steps, and gave the vibrations, by differences of its forces. Its basis is def2-SVP on H to F, and def2-TZVP on heavier atoms without the main groups' f functions, with diffuse functions on N, chalcogens and halogens. Every structure, vibration and energy here is from DFT or beyond. ", "energies": "Final energies are single points by PySCF, in the def2-TZVPD basis with density fitting, in SMD's continuum of water at 25 °C, with SMD18's radii for Br and I and at least 2 Å for each metal. Elements past Kr have def2's scalar-relativistic core potentials, and there is no other relativity, no spin–orbit coupling and no counterpoise correction. The second continuum is C-PCM, with 1.2 times the van der Waals radii (1.32 Å for H, and at least 2.4 Å for metals) and no surface tensions. The values in a vacuum are on the same structures. There most ions with two or more negative charges don't bind their last electrons, which only the basis holds in. CCSD(T) is a composite estimate of its basis limit in a vacuum, with ωB97M-V's solvation energy added: Hartree–Fock in quadruple zeta, MP2's correlation extrapolated from triple and quadruple zeta (both by PySCF), and Psi4's DLPNO-CCSD(T) less its local MP2 in triple zeta, with its normal cut-offs, but for a tight one on pairs and looser ones on triples. The bases are jun-cc-pV(n+d)Z for H, B to F and Al to Cl, cc-pwCVnZ for the d block, and aug-cc-pwCVnZ less its highest diffuse shell for the heavier p block, with core potentials from Cu on. The d block's outer cores and the heavier p block's d shells are correlated, and other cores are frozen. On 14 small reactions of ours, the local approximation was 0.014 eV (0.6% of their mean size) from canonical CCSD(T) on average, and at most 0.04 eV (3%), and bound every complex a little too weakly.", "charges_and_bond_orders": "Charges, Wiberg's bond orders (both in intrinsic atomic orbitals) and frontier levels are ωB97M-V's in SMD. Atoms are numbered by their lines in that point's own structure, and angles are in degrees.", "free_energies": "A free energy adds to each method's energy the zero-point and thermal terms of a rigid rotor and harmonic oscillator, with Grimme's free-rotor entropy for soft modes, at 1 mol/L. Each state is the lowest arrangement that was found for it, with no symmetry number or entropy of conformers, so values are for one bond. Changes of conformer and of hydrogen bonds, the moves of protons away from an intermediate's centre or within the reactants' and products' complexes, and a metal's uptake of water are all taken to be fast.", "barriers_and_rates": "The barrier is the largest rise in free energy along the path, from the separate reactants, their complex, or any intermediate that is reached before that rise's top. B3LYP-D4, with estimated thermal terms, judges which minima off the path are so reached. But where such a minimum seemed deep enough to raise the barrier, and its way in lay within about 30 kJ/mol of that top, ωB97M-V at 25 °C settles it for all methods. Every method's barrier is along the path that is lowest by ωB97M-V, which needn't be its own lowest. Rates are Eyring's, with no tunnelling or recrossing. The continuum is that of pure water at 25 °C at every temperature, which is a rough stand-in for a hot or concentrated bath, and its own entropy is counted in the energy. Bringing molecules together costs a gas's entropy here, so a barrier from the separate reactants probably grows too fast with temperature, by roughly 15 kJ/mol in 100 K, and these rates give no reliable activation energy."}, "known_errors": "These calculations missed their check against measurements, in every method. On 31 measured rates of molecules in water, ωB97M-V's barriers are 13 kJ/mol (17%) off on average, which is over a hundredfold in rate. It orders 49 of 53 clearly different pairs of molecules' rates rightly, but its differences are about as far off as the measured ones are large. Against 19 etch rates of Si, Ge and their compounds, each taken as one site's barrier, it's 27 kJ/mol (30%) off, and orders only 16 of 21 clear pairs rightly, so it doesn't predict selectivities. Its 22 activation energies are 30 kJ/mol (51%) too low on average. No molecule tested an oxidation, fluoride's attack on Si, or any bond of Si or Ge but Si–O, and nothing tested HfO₂, ZrO₂, a low-k film or any III–V compound but AlN. For Si–O bonds, ωB97M-V's barriers are 13 kJ/mol (19%) too high on average for four methylsiloxanes with H₃O⁺ and OH⁻, but 30 (30%) too low against six etch rates of silica. Water's own path also runs in such a bath, so a barrier above water's doesn't mean that this etchant slows the step. In our own tests, three new searches in place of the one, with an earlier and less thorough way of following them up, moved 102 barriers by 4 kJ/mol (6%) on average, 13 of them by over 10, and by at most 26. Converging and vibrating the structures again in a triple-zeta basis on every atom moved 21 smaller cases' barriers by 1.2 kJ/mol (1.4%) on average, and by at most 4. The forces leave out the grid's response. Adding it, on a finer grid, moved 34 structures' free energies by 0.3 kJ/mol on average (0.4% of a typical barrier), and by at most 3.", "separate_reactants": {"about": "The zero of every level is the cluster alone at 1 mol/L, and the etchant together with its waters at 1 mol/L, each in the continuum.", "cluster": {"centre": "Si2", "centre's_charge": 2.16, "centre's_neighbours": [{"atoms": "Si2–O5", "group": "O(Si), which leaves", "length_ang": 1.569, "bond_order": 0.81, "charge": -1.02, "hydrogen_bonds_accepted": 0}, {"atoms": "Si2–F1", "group": "F", "length_ang": 1.585, "bond_order": 0.66, "charge": -0.57, "hydrogen_bonds_accepted": 0, "angle_from_the_leaving_atom": 112}, {"atoms": "Si2–F3", "group": "F", "length_ang": 1.586, "bond_order": 0.66, "charge": -0.57, "hydrogen_bonds_accepted": 0, "angle_from_the_leaving_atom": 112}, {"atoms": "Si2–F4", "group": "F", "length_ang": 1.586, "bond_order": 0.66, "charge": -0.57, "hydrogen_bonds_accepted": 0, "angle_from_the_leaving_atom": 112}], "highest_filled_eV": -11.712, "lowest_empty_eV": 0.612}, "etchant_with_its_waters": {"molecules": "OH⁻ + 3 H₂O", "highest_filled_eV": -9.85}}, "mechanism": "associative: the centre takes a new group, and the bond breaks afterwards", "lowest_path_found": [{"point": "the reactants' complex", "molecules": "Si₂H₃OF₃ + OH⁻ + 3 H₂O", "free_energy_at_25_C_kJ_per_mol": {"ωB97M-V": 32.9, "PBE0-D3(BJ)": 35.6, "r²SCAN-D4": 29.1, "LC-ωPBE-D3(BJ)": 35.8, "CCSD(T)": 36.1, "ωB97M-V in C-PCM": 40.0}, "energy_without_thermal_terms_by_ωB97M-V_kJ_per_mol": -22.4, "centre": "Si2", "centre's_charge": 2.13, "centre's_neighbours": [{"atoms": "Si2–O5", "group": "O(Si), which leaves", "length_ang": 1.568, "bond_order": 0.81, "charge": -1.01, "hydrogen_bonds_accepted": 0}, {"atoms": "Si2–F1", "group": "F", "length_ang": 1.585, "bond_order": 0.66, "charge": -0.56, "hydrogen_bonds_accepted": 0, "angle_from_the_leaving_atom": 114}, {"atoms": "Si2–F3", "group": "F", "length_ang": 1.588, "bond_order": 0.66, "charge": -0.57, "hydrogen_bonds_accepted": 0, "angle_from_the_leaving_atom": 111}, {"atoms": "Si2–F4", "group": "F", "length_ang": 1.585, "bond_order": 0.66, "charge": -0.56, "hydrogen_bonds_accepted": 0, "angle_from_the_leaving_atom": 112}]}, {"point": "held point 1", "what": "No lower saddle was found for this part, in which Si2–O8 forms and H16 moves from O8 to O7. In its place this is the structure relaxed with Si2–O8 held apart, from which DFT falls to the bonded side when it's let go.", "force_left_on_that_bond_eV_per_ang": 0.08, "free_energy_at_25_C_kJ_per_mol": {"ωB97M-V": 32.6, "PBE0-D3(BJ)": 36.5, "r²SCAN-D4": 30.0, "LC-ωPBE-D3(BJ)": 36.6, "CCSD(T)": 36.2, "ωB97M-V in C-PCM": 37.7}, "energy_without_thermal_terms_by_ωB97M-V_kJ_per_mol": -24.8, "note": "By ωB97M-V, with the thermal terms, it lies under a neighbouring minimum, and so is no barrier from that side.", "centre": "Si2", "centre's_charge": 2.13, "centre's_neighbours": [{"atoms": "Si2–O5", "group": "O(Si), which leaves", "length_ang": 1.574, "bond_order": 0.81, "charge": -1.02, "hydrogen_bonds_accepted": 0}, {"atoms": "Si2–F1", "group": "F", "length_ang": 1.584, "bond_order": 0.66, "charge": -0.56, "hydrogen_bonds_accepted": 0, "angle_from_the_leaving_atom": 114}, {"atoms": "Si2–F3", "group": "F", "length_ang": 1.586, "bond_order": 0.66, "charge": -0.57, "hydrogen_bonds_accepted": 0, "angle_from_the_leaving_atom": 113}, {"atoms": "Si2–F4", "group": "F", "length_ang": 1.589, "bond_order": 0.66, "charge": -0.57, "hydrogen_bonds_accepted": 0, "angle_from_the_leaving_atom": 110}, {"atoms": "Si2–O8", "group": "OH₂", "length_ang": 3.367, "bond_order": 0, "charge": -0.86, "hydrogen_bonds_accepted": 0, "angle_from_the_leaving_atom": 71}]}, {"point": "intermediate 1", "what": "an adduct", "molecules": "Si₂H₄O₂F₃⁻ + 3 H₂O", "free_energy_at_25_C_kJ_per_mol": {"ωB97M-V": -77.8, "PBE0-D3(BJ)": -67.8, "r²SCAN-D4": -73.3, "LC-ωPBE-D3(BJ)": -72.6, "CCSD(T)": -70.8, "ωB97M-V in C-PCM": -81.2}, "energy_without_thermal_terms_by_ωB97M-V_kJ_per_mol": -154.8, "centre": "Si2", "centre's_charge": 1.99, "centre's_neighbours": [{"atoms": "Si2–O5", "group": "O(Si), which leaves", "length_ang": 1.681, "bond_order": 0.64, "charge": -1.01, "hydrogen_bonds_accepted": 1}, {"atoms": "Si2–F1", "group": "F", "length_ang": 1.717, "bond_order": 0.48, "charge": -0.65, "hydrogen_bonds_accepted": 0, "angle_from_the_leaving_atom": 90}, {"atoms": "Si2–F3", "group": "F", "length_ang": 1.705, "bond_order": 0.5, "charge": -0.65, "hydrogen_bonds_accepted": 0, "angle_from_the_leaving_atom": 90}, {"atoms": "Si2–F4", "group": "F", "length_ang": 1.649, "bond_order": 0.58, "charge": -0.61, "hydrogen_bonds_accepted": 0, "angle_from_the_leaving_atom": 118}, {"atoms": "Si2–O8", "group": "OH", "length_ang": 1.653, "bond_order": 0.75, "charge": -0.94, "hydrogen_bonds_accepted": 0, "angle_from_the_leaving_atom": 122}]}, {"point": "saddle 1", "what": "Between the two ends of its descents, Si2–O9 forms.", "unstable_mode_per_cm": "71i", "that_mode_mostly_changes": ["Si2–O9"], "free_energy_at_25_C_kJ_per_mol": {"ωB97M-V": -52.5, "PBE0-D3(BJ)": -39.0, "r²SCAN-D4": -47.5, "LC-ωPBE-D3(BJ)": -45.1, "CCSD(T)": -42.8, "ωB97M-V in C-PCM": -56.9}, "energy_without_thermal_terms_by_ωB97M-V_kJ_per_mol": -127.3, "centre": "Si2", "centre's_charge": 1.98, "centre's_neighbours": [{"atoms": "Si2–O5", "group": "O(Si), which leaves", "length_ang": 1.669, "bond_order": 0.64, "charge": -1.03, "hydrogen_bonds_accepted": 0}, {"atoms": "Si2–F1", "group": "F", "length_ang": 1.67, "bond_order": 0.56, "charge": -0.62, "hydrogen_bonds_accepted": 0, "angle_from_the_leaving_atom": 101}, {"atoms": "Si2–F3", "group": "F", "length_ang": 1.682, "bond_order": 0.53, "charge": -0.64, "hydrogen_bonds_accepted": 0, "angle_from_the_leaving_atom": 99}, {"atoms": "Si2–F4", "group": "F", "length_ang": 1.695, "bond_order": 0.52, "charge": -0.64, "hydrogen_bonds_accepted": 0, "angle_from_the_leaving_atom": 99}, {"atoms": "Si2–O7", "group": "OH", "length_ang": 1.71, "bond_order": 0.63, "charge": -0.88, "hydrogen_bonds_accepted": 1, "angle_from_the_leaving_atom": 105}, {"atoms": "Si2–O9", "group": "OH₂", "length_ang": 2.781, "bond_order": 0.09, "charge": -0.8, "hydrogen_bonds_accepted": 0, "angle_from_the_leaving_atom": 174}]}, {"point": "intermediate 2", "what": "an adduct", "molecules": "Si₂H₆O₃F₃⁻ + 2 H₂O", "free_energy_at_25_C_kJ_per_mol": {"ωB97M-V": -52.8, "PBE0-D3(BJ)": -37.8, "r²SCAN-D4": -48.9, "LC-ωPBE-D3(BJ)": -47.0, "CCSD(T)": -38.2, "ωB97M-V in C-PCM": -56.1}, "energy_without_thermal_terms_by_ωB97M-V_kJ_per_mol": -138.7, "centre": "Si2", "centre's_charge": 1.94, "centre's_neighbours": [{"atoms": "Si2–O5", "group": "O(Si), which leaves", "length_ang": 1.722, "bond_order": 0.58, "charge": -1.04, "hydrogen_bonds_accepted": 0}, {"atoms": "Si2–F1", "group": "F", "length_ang": 1.69, "bond_order": 0.52, "charge": -0.65, "hydrogen_bonds_accepted": 0, "angle_from_the_leaving_atom": 95}, {"atoms": "Si2–F3", "group": "F", "length_ang": 1.716, "bond_order": 0.5, "charge": -0.64, "hydrogen_bonds_accepted": 0, "angle_from_the_leaving_atom": 91}, {"atoms": "Si2–F4", "group": "F", "length_ang": 1.709, "bond_order": 0.51, "charge": -0.65, "hydrogen_bonds_accepted": 0, "angle_from_the_leaving_atom": 173}, {"atoms": "Si2–O7", "group": "OH", "length_ang": 1.736, "bond_order": 0.58, "charge": -0.9, "hydrogen_bonds_accepted": 1, "angle_from_the_leaving_atom": 89}, {"atoms": "Si2–O9", "group": "OH₂", "length_ang": 2.015, "bond_order": 0.32, "charge": -0.71, "hydrogen_bonds_accepted": 0, "angle_from_the_leaving_atom": 89}]}, {"point": "saddle 2", "what": "Between the two ends of its descents, H16 moves from O7 to O8 and H17 moves from O8 to O5.", "unstable_mode_per_cm": "562i", "that_mode_mostly_changes": ["O5–H17", "O8–H17"], "free_energy_at_25_C_kJ_per_mol": {"ωB97M-V": -11.8, "PBE0-D3(BJ)": -3.6, "r²SCAN-D4": -18.4, "LC-ωPBE-D3(BJ)": -10.1, "CCSD(T)": 7.3, "ωB97M-V in C-PCM": -15.3}, "energy_without_thermal_terms_by_ωB97M-V_kJ_per_mol": -94.1, "centre": "Si2", "centre's_charge": 1.92, "centre's_neighbours": [{"atoms": "Si2–O5", "group": "O(Si), which leaves", "length_ang": 1.853, "bond_order": 0.43, "charge": -0.93, "hydrogen_bonds_accepted": 1}, {"atoms": "Si2–F1", "group": "F", "length_ang": 1.717, "bond_order": 0.5, "charge": -0.65, "hydrogen_bonds_accepted": 0, "angle_from_the_leaving_atom": 90}, {"atoms": "Si2–F3", "group": "F", "length_ang": 1.724, "bond_order": 0.48, "charge": -0.64, "hydrogen_bonds_accepted": 0, "angle_from_the_leaving_atom": 87}, {"atoms": "Si2–F4", "group": "F", "length_ang": 1.71, "bond_order": 0.51, "charge": -0.65, "hydrogen_bonds_accepted": 0, "angle_from_the_leaving_atom": 177}, {"atoms": "Si2–O7", "group": "OH", "length_ang": 1.781, "bond_order": 0.54, "charge": -0.9, "hydrogen_bonds_accepted": 1, "angle_from_the_leaving_atom": 90}, {"atoms": "Si2–O9", "group": "OH", "length_ang": 1.76, "bond_order": 0.55, "charge": -0.9, "hydrogen_bonds_accepted": 1, "angle_from_the_leaving_atom": 88}], "other_changing_bonds": [{"atoms": "O5–H17", "length_ang": 1.26, "bond_order": 0.36}, {"atoms": "O7–H16", "length_ang": 1.616, "bond_order": 0.16}, {"atoms": "O8–H17", "length_ang": 1.164, "bond_order": 0.46}]}, {"point": "intermediate 3", "what": "an adduct", "molecules": "Si₂H₆O₃F₃⁻ + 2 H₂O", "free_energy_at_25_C_kJ_per_mol": {"ωB97M-V": -32.4, "PBE0-D3(BJ)": -18.0, "r²SCAN-D4": -27.9, "LC-ωPBE-D3(BJ)": -27.2, "CCSD(T)": -16.8, "ωB97M-V in C-PCM": -36.5}, "energy_without_thermal_terms_by_ωB97M-V_kJ_per_mol": -117.8, "centre": "Si2", "centre's_charge": 1.94, "centre's_neighbours": [{"atoms": "Si2–O5", "group": "OH(Si), which leaves", "length_ang": 2.018, "bond_order": 0.31, "charge": -0.84, "hydrogen_bonds_accepted": 0}, {"atoms": "Si2–F1", "group": "F", "length_ang": 1.691, "bond_order": 0.51, "charge": -0.65, "hydrogen_bonds_accepted": 0, "angle_from_the_leaving_atom": 85}, {"atoms": "Si2–F3", "group": "F", "length_ang": 1.711, "bond_order": 0.5, "charge": -0.65, "hydrogen_bonds_accepted": 0, "angle_from_the_leaving_atom": 85}, {"atoms": "Si2–F4", "group": "F", "length_ang": 1.693, "bond_order": 0.52, "charge": -0.65, "hydrogen_bonds_accepted": 0, "angle_from_the_leaving_atom": 176}, {"atoms": "Si2–O8", "group": "OH", "length_ang": 1.735, "bond_order": 0.58, "charge": -0.94, "hydrogen_bonds_accepted": 0, "angle_from_the_leaving_atom": 85}, {"atoms": "Si2–O9", "group": "OH", "length_ang": 1.743, "bond_order": 0.57, "charge": -0.9, "hydrogen_bonds_accepted": 1, "angle_from_the_leaving_atom": 89}]}, {"point": "saddle 3", "what": "Between the two ends of its descents, Si2–O5 breaks.", "unstable_mode_per_cm": "76i", "that_mode_mostly_changes": ["Si2–O5"], "free_energy_at_25_C_kJ_per_mol": {"ωB97M-V": -31.5, "PBE0-D3(BJ)": -16.7, "r²SCAN-D4": -26.4, "LC-ωPBE-D3(BJ)": -23.9, "CCSD(T)": -17.1, "ωB97M-V in C-PCM": -35.8}, "energy_without_thermal_terms_by_ωB97M-V_kJ_per_mol": -114.5, "centre": "Si2", "centre's_charge": 1.96, "centre's_neighbours": [{"atoms": "Si2–O5", "group": "OH(Si), which leaves", "length_ang": 2.313, "bond_order": 0.18, "charge": -0.87, "hydrogen_bonds_accepted": 0}, {"atoms": "Si2–F1", "group": "F", "length_ang": 1.694, "bond_order": 0.51, "charge": -0.65, "hydrogen_bonds_accepted": 0, "angle_from_the_leaving_atom": 85}, {"atoms": "Si2–F3", "group": "F", "length_ang": 1.692, "bond_order": 0.51, "charge": -0.65, "hydrogen_bonds_accepted": 0, "angle_from_the_leaving_atom": 84}, {"atoms": "Si2–F4", "group": "F", "length_ang": 1.671, "bond_order": 0.54, "charge": -0.64, "hydrogen_bonds_accepted": 0, "angle_from_the_leaving_atom": 180}, {"atoms": "Si2–O8", "group": "OH", "length_ang": 1.723, "bond_order": 0.61, "charge": -0.89, "hydrogen_bonds_accepted": 1, "angle_from_the_leaving_atom": 83}, {"atoms": "Si2–O9", "group": "OH", "length_ang": 1.714, "bond_order": 0.63, "charge": -0.92, "hydrogen_bonds_accepted": 0, "angle_from_the_leaving_atom": 81}]}, {"point": "the products' complex", "molecules": "SiH₂O₂F₃⁻ + SiH₄O + 2 H₂O", "free_energy_at_25_C_kJ_per_mol": {"ωB97M-V": -68.2, "PBE0-D3(BJ)": -60.7, "r²SCAN-D4": -65.9, "LC-ωPBE-D3(BJ)": -63.9, "CCSD(T)": -61.3, "ωB97M-V in C-PCM": -72.3}, "energy_without_thermal_terms_by_ωB97M-V_kJ_per_mol": -146.1, "centre": "Si2", "centre's_charge": 1.99, "centre's_neighbours": [{"atoms": "Si2–O5", "group": "OH(Si), which leaves", "length_ang": 3.733, "bond_order": 0, "charge": -0.91, "hydrogen_bonds_accepted": 1}, {"atoms": "Si2–F1", "group": "F", "length_ang": 1.647, "bond_order": 0.58, "charge": -0.61, "hydrogen_bonds_accepted": 0}, {"atoms": "Si2–F3", "group": "F", "length_ang": 1.721, "bond_order": 0.49, "charge": -0.66, "hydrogen_bonds_accepted": 0}, {"atoms": "Si2–F4", "group": "F", "length_ang": 1.699, "bond_order": 0.5, "charge": -0.65, "hydrogen_bonds_accepted": 0}, {"atoms": "Si2–O7", "group": "OH", "length_ang": 1.67, "bond_order": 0.68, "charge": -0.89, "hydrogen_bonds_accepted": 1}, {"atoms": "Si2–O10", "group": "OH", "length_ang": 1.671, "bond_order": 0.71, "charge": -0.93, "hydrogen_bonds_accepted": 0}]}], "barrier": {"at_25_C_kJ_per_mol": {"ωB97M-V": 66.0, "PBE0-D3(BJ)": 64.2, "r²SCAN-D4": 54.9, "LC-ωPBE-D3(BJ)": 62.5, "CCSD(T)": 78.1, "ωB97M-V in C-PCM": 65.8}, "range_over_the_methods_kJ_per_mol": 23.2, "that_range_as_percent_of_ωB97M-V's_barrier": 35, "by_ωB97M-V_it_runs": "from intermediate 1 to saddle 2", "its_parts_by_ωB97M-V_kJ_per_mol": {"energy_in_a_vacuum": 57.1, "the_continuum": 3.6, "zero_point_energy": -5.3, "thermal_enthalpy": -7.5, "minus_T_times_entropy": 18.1}, "the_same_rise_by_the_structures'_B3LYP-D4_kJ_per_mol": 66.0}, "rates": [{"celsius": 25, "barrier_by_ωB97M-V_kJ_per_mol": 66.0, "log10_of_the_rate_per_second_with_1_mol_per_L_of_etchant": {"ωB97M-V": 1.2, "PBE0-D3(BJ)": 1.5, "r²SCAN-D4": 3.2, "LC-ωPBE-D3(BJ)": 1.8, "CCSD(T)": -0.9, "ωB97M-V in C-PCM": 1.3}}, {"celsius": 80, "barrier_by_ωB97M-V_kJ_per_mol": 68.8, "log10_of_the_rate_per_second_with_1_mol_per_L_of_etchant": {"ωB97M-V": 2.7, "PBE0-D3(BJ)": 3.0, "r²SCAN-D4": 4.3, "LC-ωPBE-D3(BJ)": 3.2, "CCSD(T)": 0.9, "ωB97M-V in C-PCM": 2.7}}], "net_reaction": {"about": "That bond's reaction with the neutral reagent, between separate molecules in the continuum with no explicit water, each at 1 mol/L but for water, which is pure. Against eight measured equilibria, ωB97M-V's net reactions are 28 kJ/mol (109%) too favourable for the four in which HF replaces a borate's OH, and 6 (47%) off on average for the rest.", "smiles": "F[Si](F)(F)O[SiH3] + O >> O[SiH3] + O[Si](F)(F)F", "free_energy_at_25_C_kJ_per_mol": {"ωB97M-V": 1.5, "PBE0-D3(BJ)": 1.7, "r²SCAN-D4": 0.1, "LC-ωPBE-D3(BJ)": 3.7, "CCSD(T)": 4.0, "ωB97M-V in C-PCM": 2.2}, "energy_without_thermal_terms_by_ωB97M-V_kJ_per_mol": 16.2}, "other_saddles_or_held_points": {"about": "These are the structures' own B3LYP-D4 energies, with no thermal terms, above the reactants' complex. None is on the paths above.", "list": [{"between": ["intermediate 1", "an adduct"], "is_a_saddle": true, "energy_kJ_per_mol": -42.5, "changing_bonds_ang": ["O–H 1.07", "O–H 1.36", "O–H 1.43", "O–H 1.10"]}, {"between": ["the products' complex", "intermediate 1"], "is_a_saddle": true, "energy_kJ_per_mol": -41.8, "changing_bonds_ang": ["Si–O 2.94", "O–H 1.50", "O–H 1.03", "O–H 1.51", "O–H 1.03"]}, {"between": ["intermediate 1", "an adduct"], "is_a_saddle": true, "energy_kJ_per_mol": -36.9, "changing_bonds_ang": ["O–H 1.37", "O–H 1.06", "O–H 1.45", "O–H 1.10"]}, {"between": ["the products' complex", "an adduct"], "is_a_saddle": true, "energy_kJ_per_mol": -33.2, "changing_bonds_ang": ["Si–O 1.90", "O–H 1.29", "O–H 1.15"]}, {"between": ["the reactants' complex", "an adduct"], "is_a_saddle": false, "energy_kJ_per_mol": 2.0, "changing_bonds_ang": ["Si–O 3.37"]}]}, "starts_in_the_search": 8192, "series": ["Si–OSiH₃, with OH or F on the centre, in which what changes is the number of F groups on the centre", "Si–OSiH₃, with F or OSiH₃ on the centre, in which what changes is the number of OSiH₃ groups on the centre", "SiF₃ bound to another Si through O, in which what changes is the group that leaves", "Si–OSiH₃, with F or CH₃ on the centre, in which what changes is the number of CH₃ groups on the centre", "SiF₃ bound to SiH₃ through a bridge, in which what changes is the bridge", "SiF₃–OSiH₃ with each etchant"], "structures_ang": {"the separate cluster": ["F -0.840 -1.371 2.127", "Si -1.008 -0.107 1.184", "F -0.867 1.173 2.108", "F -2.503 -0.129 0.655", "O 0.038 -0.112 0.014", "Si 1.081 0.096 -1.262", "H 1.416 1.532 -1.351", "H 0.395 -0.367 -2.486", "H 2.287 -0.714 -0.989"], "the reactants' complex": ["F 0.603 1.127 1.950", "Si -0.395 -0.103 1.982", "F -1.043 -0.101 3.432", "F 0.481 -1.421 1.900", "O -1.496 -0.046 0.868", "Si -2.604 0.260 -0.329", "O 1.328 -0.137 -1.155", "O 0.140 2.186 -1.105", "O 0.161 -2.470 -1.067", "O 3.269 0.031 0.589", "H -3.000 1.681 -0.253", "H -3.768 -0.614 -0.065", "H -2.005 -0.063 -1.637", "H 1.802 -0.149 -1.999", "H -0.381 2.240 -1.918", "H 0.587 1.271 -1.140", "H 0.615 -1.558 -1.085", "H 0.240 -2.764 -0.148", "H 2.502 -0.026 -0.079", "H 2.964 0.657 1.260"], "held point 1": ["F -0.881 1.479 0.696", "Si -2.082 0.561 0.223", "F -2.717 -0.081 1.528", "F -3.176 1.558 -0.354", "O -1.698 -0.502 -0.871", "Si -1.166 -1.975 -1.437", "O 1.988 0.080 0.154", "O 0.322 -1.463 1.432", "O 2.063 2.044 1.875", "O 1.091 1.257 -1.999", "H 0.304 -1.962 -1.543", "H -1.637 -3.040 -0.527", "H -1.776 -2.138 -2.775", "H 2.863 -0.313 0.027", "H 0.231 -1.053 2.303", "H 0.995 -0.878 0.941", "H 1.134 2.304 1.957", "H 2.053 1.278 1.204", "H 0.635 2.045 -1.669", "H 1.451 0.798 -1.165"], "intermediate 1": ["F 0.310 -2.733 -1.371", "Si -0.009 -1.046 -1.389", "F -0.257 0.637 -1.493", "F 0.304 -1.059 -3.008", "O 1.282 -0.780 -0.345", "Si 2.364 -1.827 0.342", "O -3.140 0.786 -0.075", "O -1.536 -1.329 -0.823", "O 1.166 1.704 0.923", "O -1.455 2.203 1.553", "H 1.693 -2.820 1.214", "H 3.264 -0.992 1.174", "H 3.173 -2.526 -0.685", "H -2.081 -0.530 -0.626", "H 1.204 0.853 0.429", "H -3.378 1.354 -0.823", "H 1.714 1.562 1.710", "H -0.504 2.039 1.330", "H -1.570 3.162 1.476", "H -2.544 1.342 0.487"], "saddle 1": ["F -1.719 1.418 1.500", "Si -0.605 0.232 1.122", "F 0.210 1.381 0.202", "F -1.757 -0.903 1.628", "O 0.355 0.252 2.487", "Si 1.744 -0.494 2.926", "O 0.082 -0.958 0.104", "O 1.249 -0.587 -2.277", "O -2.367 0.380 -1.025", "O -0.731 1.069 -3.160", "H 2.847 -0.191 1.977", "H 1.570 -1.969 2.987", "H 2.122 -0.001 4.273", "H -0.307 -1.836 0.222", "H -1.055 0.740 -4.012", "H 2.099 -0.145 -2.131", "H 0.864 -0.721 -1.369", "H -1.829 0.664 -1.801", "H -2.810 1.186 -0.724", "H 0.034 0.483 -2.928"], "intermediate 2": ["F -2.493 0.448 1.607", "Si -0.831 0.455 1.303", "F -0.780 2.170 1.258", "F -0.475 0.543 2.972", "O -0.992 0.378 -0.410", "Si -1.029 1.507 -1.579", "O -0.620 -1.268 1.340", "O 0.385 -2.672 -0.672", "O 1.164 0.613 1.069", "O 2.077 -0.604 -1.099", "H 0.198 2.347 -1.611", "H -1.132 0.809 -2.888", "H -2.201 2.418 -1.464", "H -0.401 -1.597 2.222", "H 1.515 -1.422 -1.051", "H -0.044 -2.171 0.081", "H -0.305 -2.759 -1.347", "H 1.440 1.543 1.033", "H 1.533 0.178 0.240", "H 2.990 -0.914 -1.003"], "saddle 2": ["F -2.107 0.043 1.721", "Si -0.463 0.372 1.349", "F -0.901 2.022 1.104", "F -0.134 0.693 2.995", "O -0.831 0.124 -0.450", "Si -1.422 1.260 -1.499", "O -0.105 -1.364 1.523", "O 0.241 -1.966 -0.925", "O 1.207 0.691 0.896", "O 2.557 -0.694 -0.927", "H -0.492 2.397 -1.692", "H -1.573 0.560 -2.802", "H -2.751 1.761 -1.080", "H -0.852 -1.828 1.925", "H 1.180 -1.653 -1.096", "H 0.205 -2.044 0.090", "H -0.329 -0.953 -0.867", "H 1.759 0.814 1.680", "H 2.716 -0.124 -1.694", "H 2.097 -0.112 -0.251"], "intermediate 3": ["F -0.900 -1.246 1.478", "Si -0.309 0.337 1.550", "F 0.942 -0.201 2.586", "F -1.276 0.746 2.878", "O 0.909 -0.253 0.054", "Si 2.059 0.763 -0.625", "O 0.031 -2.139 -1.503", "O 0.464 1.880 1.376", "O -1.498 0.780 0.355", "O -2.369 -0.928 -1.479", "H 2.743 -0.073 -1.644", "H 3.042 1.177 0.394", "H 1.454 1.927 -1.308", "H -0.045 -3.006 -1.075", "H -0.901 -1.796 -1.578", "H -1.403 1.697 0.066", "H 0.590 -1.039 -0.505", "H 1.108 2.049 2.076", "H -2.572 -0.430 -2.285", "H -2.069 -0.243 -0.811"], "saddle 3": ["F 1.307 -0.225 1.357", "Si -0.165 -1.062 1.327", "F -1.714 -1.695 1.072", "F 0.300 -2.226 2.431", "O -0.825 0.554 -0.191", "Si -1.772 1.832 0.296", "O 0.910 1.094 -2.133", "O 0.394 -1.855 -0.097", "O -0.862 0.061 2.418", "O 2.390 -1.131 -1.693", "H -2.066 2.643 -0.916", "H -1.093 2.714 1.274", "H -3.042 1.320 0.850", "H 1.691 -1.440 -1.049", "H 0.521 1.036 -3.018", "H -0.203 0.670 2.778", "H 1.532 0.322 -2.068", "H -0.294 -2.373 -0.536", "H 3.179 -0.965 -1.156", "H -0.187 0.726 -0.945"], "the products' complex": ["F 2.362 2.756 -1.040", "Si 1.251 1.541 -1.064", "F 2.420 0.530 -1.822", "F 0.128 2.570 -0.314", "O -1.152 -0.016 1.331", "Si -2.477 0.919 1.007", "O 1.174 0.525 0.260", "O -0.666 -2.668 0.734", "O 1.981 -2.080 0.228", "O 0.232 1.415 -2.382", "H -3.634 0.204 1.597", "H -2.367 2.262 1.629", "H -2.695 1.078 -0.453", "H 1.605 -0.361 0.171", "H -0.948 -1.761 0.999", "H 1.056 -2.394 0.387", "H 2.216 -2.421 -0.649", "H -0.264 0.261 0.950", "H -0.811 -3.218 1.520", "H 0.588 0.857 -3.088"]}, "run_times": ["search by a learned potential (OrbMol-v2) plus a model of solvation, 2 runs (11 to 20 atoms): 298 to 1,429 s each on 16 vCPUs (AMD EPYC).", "convergence of saddles, with the descents to their ends, by B3LYP-D4 in C-PCM water, in PySCF, 10 runs (20 atoms): 163 to 644 s each on 8 vCPUs (AMD EPYC, Intel Xeon).", "relaxation of the lowest candidates by B3LYP-D4 in C-PCM water, in PySCF, 5 runs (20 atoms): 211 to 423 s each on 8 vCPUs (AMD EPYC).", "vibrations by B3LYP-D4 in C-PCM water, in PySCF, 9 runs (20 atoms): 305 to 466 s each on 16 vCPUs (AMD EPYC, Intel Xeon).", "search by a learned potential (OrbMol-v2) plus a model of solvation, 4 runs (3 to 9 atoms): 10 to 175 s each on 4 vCPUs (AMD EPYC).", "relaxation of the lowest candidates by B3LYP-D4 in C-PCM water, in PySCF, 5 runs (3 to 11 atoms): 16 to 142 s each on 4 vCPUs (AMD EPYC).", "vibrations by B3LYP-D4 in C-PCM water, in PySCF, 5 runs (3 to 11 atoms): 7 to 130 s each on 4 vCPUs (AMD EPYC).", "def2-TZVPD single points in PySCF, in four functionals in SMD water, and in ωB97M-V also in C-PCM and a vacuum, 14 runs (3 to 20 atoms): 18 to 669 s each on 4 vCPUs (AMD EPYC, Intel Xeon)."]}